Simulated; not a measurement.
{"formula": "CaMnMo2O8", "space_group": "I-4m2", "property": "orbital make-up of the electronic states", "method": {"name": "r²SCAN+U (U = 1.7 eV on Mn and 2.7 eV on Mo), with Löwdin's projections of the states", "program": "our DFT code", "known_error": "In our tests on eleven compounds of Cr to Ni, VASP's U, which acts on other orbitals than our DFT code's, gave the d states 1 to 9 points more of the valence edge, in one made the lowest empty state another band's, and moved the d states' centre up by up to 0.4 eV and the anion's p down by up to 0.6 in the five where those were compared, while another choice of orbitals often changes a share by 10 to 60% of itself."}, "notes": ["Our DFT code projects the states on free atoms' orbitals, made orthogonal by Löwdin's method, and our own script averages over energy, so counts and shares are approximate.", "A shell's centre is the mean energy of the middle 80% of its filled states, over all its element's atoms, and its marks are the means around their 10% and 90% points. Its count includes its share of the bonds, so a formally empty shell has one too.", "What a shell has below the lowest energy that is counted, as in the 2s bands of N, O and F, is left out, so its count can be short.", "Energies are from the valence-band top, and states are counted down to −12 eV. A shell may have gaps between its marks, so its centre is a mean and needn't be a level. Weight in a distant band can pull a mark far out, and the centre too.", "The U lowers the filled states of the shell that it acts on and raises the empty ones, so these figures depend on its size.", "The shares of the highest filled and the lowest empty state are means over any states that are degenerate with them. Those within 0.3 eV can differ, since a flatter band nearby can outweigh that state.", "The rest of the states lies in shells that aren't named, such as most elements' outer s, or in no orbital, as between the atoms. Most metals' empty p shells aren't projected on, so their neighbours' counts and shares take in part of that weight.", "The empty d shell of Ca is projected on for the shares, and not for the counts.", "The d shell of Ca is wide enough to take in part of the neighbours' states, so its weight in the filled states can be too high.", "The remaining notes are on the crystal's structure and ground state.", "In our tests on oxides of divalent Mn or Ni, the gap in r²SCAN with a U was mostly too narrow, by up to 1.8 eV.", "r²SCAN+U can choose the wrong magnetic order, or give one to a crystal that really has none."], "values": {"filled_shells": {"Mn 3d": {"electrons_per_atom": 5.1, "centre_eV": -1.77, "lower_mark_eV": -3.8, "upper_mark_eV": -0.3}, "Mo 4d": {"electrons_per_atom": 3.4, "centre_eV": -4.05, "lower_mark_eV": -4.8, "upper_mark_eV": -2.9}, "O 2p": {"electrons_per_atom": 4.9, "centre_eV": -2.35, "lower_mark_eV": -4.5, "upper_mark_eV": -0.8}}, "shares_within_0.3_eV_of_the_valence_band_top_percent": {"Mn 3d": 49, "O 2p": 42, "Mo 4d": 3, "the rest": 5}, "shares_within_0.3_eV_of_the_conduction_band_bottom_percent": {"Mo 4d": 52, "O 2p": 29, "Mn 3d": 6, "Ca 3d": 6, "the rest": 7}, "shares_of_the_highest_filled_state_percent": {"Mn 3d": 51, "O 2p": 41, "Mo 4d": 2, "the rest": 6}, "shares_of_the_lowest_empty_state_percent": {"Mo 4d": 51, "O 2p": 26, "Ca 3d": 10, "Mn 3d": 6, "the rest": 7}}, "structure": {"cell": {"a": 7.15, "c": 6.593}, "sites": [["Ca", "2a", 0, 0, 0], ["Mn", "2c", 0, 0.5, 0.25], ["Mo", "2b", 0, 0, 0.5], ["Mo", "2d", 0, 0.5, 0.75], ["O", "8i", 0.1978, 0, 0.6625], ["O", "8i", 0.3074, 0, 0.0839]], "relaxed_in": "r²SCAN+U (U = 1.7 eV on Mn and 2.7 eV on Mo)", "starting_structure": "a calculated one from the Alexandria database"}, "ground_state": {"method": "r²SCAN+U", "program": "our DFT code", "energy_above_hull_meV_per_atom": 82, "magnetic_order": "antiferromagnetic"}, "run_times": {"this_property": ["Our DFT code, r²SCAN+U single point with density of states, 2 runs (24 atoms, 4×4×4 k-mesh, 576-point k-mesh for the density of states, spin-polarised): 53 to 69 s each on 16 vCPUs (AMD EPYC).", "Of these, the runs added for the analysis of the shells (methods run: r²SCAN+U) used 14 vCPU-minutes.", "Of these, the runs added for the analysis of the band edges (methods run: r²SCAN+U) used 18 vCPU-minutes.", "A calculation may also rest on runs that weren't added for it."]}}